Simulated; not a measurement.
{"formula": "PrCuGe2", "space_group": "Cmcm", "property": "Seebeck coefficient against doping and temperature", "of": {"carriers": "electrons"}, "method": {"name": "Boltzmann equation at a constant relaxation time, on HSE06's bands without spin–orbit coupling, as our own script fitted them to its levels and r²SCAN's", "program": "Our DFT code and BoltzTraP2 26.3.1", "known_error": "In our tests on five undoped semimetals at 300 K, it had the wrong sign in two, and missed the measured coefficients by 8 to 79 μV/K, while it gave another, Fe₂VAl, a false gap of about 1 eV. In later tests with our DFT code on ScAs and WSi₂, whose bands overlap by over 1 eV, it had the right signs, and missed their small coefficients by up to 7 μV/K. Our only test on a doped crystal whose bands overlap by over 0.1 eV in r²SCAN was Cu₃SbSe₄, which is really a semiconductor, and there it missed measured coefficients by up to 370 μV/K. Those tests were with spin–orbit coupling."}, "notes": ["Each mass is that of one parabolic band with as many electrons and the same conductivity or Seebeck coefficient. Those are of the electrons alone, and count the undoped crystal's own among them.", "The values without an axis are for grains of all orientations side by side.", "While one sign of carrier conducts, the coefficient depends on how the relaxation time changes with energy, and not on its length. The second set of values has scattering in proportion to the density of states, which in doped crystals missed measurements by more, nearly always falling short, and sometimes had the wrong sign. Among undoped semimetals it had the measured sign in CoSi, NbP, NbAs, TaAs and ScAs, but on r²SCAN's bands not in Fe₂VAl.", "Doping only moves the Fermi level in the static crystal's bands, which is crude at 10²¹ per cm³. Phonon drag and polarons are left out, and whether the crystal can be so doped or so heated isn't calculated.", "The remaining notes are on the crystal's structure and ground state.", "Pr is calculated as trivalent, with its 4f electrons held in the core, so their moment and levels are left out. Its PAW file is pslibrary's, regenerated with an added f projector that was set by agreement with VASP."], "caution": "Some of these results are doubtful; see the notes after them.", "values": {"seebeck_coefficient_microvolt_per_K": null}, "structure": {"cell": {"a": 4.304, "b": 17.265, "c": 4.211}, "sites": [["Pr", "4c", 0, 0.1046, 0.25], ["Cu", "4c", 0, 0.3233, 0.25], ["Ge", "4c", 0, 0.4608, 0.25], ["Ge", "4c", 0, 0.751, 0.25]], "relaxed_in": "r²SCAN", "starting_structure": "a calculated one from the Materials Project"}, "ground_state": {"method": "r²SCAN", "program": "our DFT code", "energy_above_hull_meV_per_atom": 0, "magnetic_order_without_4f_moments": "none"}, "notes_on_the_results": {"notes": ["The interpolation misses further points by about 35 meV, which is more than our check allows. So the figures are only a guide, and aren't counted as this crystal's values.", "The bands are r²SCAN's, corrected by a fit to HSE06's own levels at 94 k-points. Near the edges the fit misses a point that is left out of it by about 18 meV, on average.", "The bands have an overlap of 0.80 eV, against an overlap of 0.69 eV in r²SCAN. A narrow gap or an overlap can change much with the method, and these results with it. The 4f electrons of Pr are held in the core. That leaves out their moments, which would scatter the carriers, and their levels, which may lie in the gap and trap them.", "Within 0.3 eV of their bottom, the conduction bands have minima at a point near k = (0.36, 0, 0) (2 valleys), at a point near k = (0.17, 0, 0.17) (4 valleys, 0.03 eV higher), at a point near k = (0, 0.43, 0.32) (4 valleys, 0.06 eV higher), at a point near k = (0.48, 0, 0) (2 valleys, 0.14 eV higher) and further off at other points. Here k is in the reciprocal axes of the conventional cell. Valleys with a barrier of under 15 meV between them count as one.", "These bands leave out spin–orbit coupling, which our DFT code can't give with the PAW files that we made to hold 4f in the core. It would change the coefficient wherever it splits or moves a band's edge. In VASP's r²SCAN, the bands have an overlap of 0.69 eV with it, and an overlap of 0.88 eV without.", "BoltzTraP2 interpolated the bands from 782 k-points that symmetry leaves distinct, and misses further points in and around the overlap by about 35 meV.", "If the real crystal has a gap, even HSE06 may leave it too narrow or closed, since the structure was relaxed without one, which can move the bonds that set it.", "The undoped crystal's own electrons and holes change the coefficient by 10 μV/K or more up to 10²¹ per cm³ at 300 K, up to 10²¹ at 600 K and up to 10²¹ at 900 K, and the second set's often at heavier doping and lower temperature too. Those values hang on the overlap, and on giving electrons and holes the same relaxation time.", "The undoped values hang on the overlap, and the coefficient above all on the assumption that electrons and holes have the same relaxation time.", "The highest power factor is sought among the dopings of 10¹⁷ to 10²¹ per cm³ that give the coefficient the carriers' own sign, and leave the Fermi level within 0.5 eV of the overlap. At 300, 600 and 900 K it is still rising at one of those limits. At 300, 600 and 900 K its coefficient is under 100 μV/K in size, so the carriers' own conduction of heat would leave a poor thermoelectric."]}, "run_times": {"this_property": ["Our DFT code, r²SCAN single point with band energies, 6 runs (8 atoms, 320 k-points): from 21 s (bands at 18 k-points) to 53 s (bands at 120 k-points) on 4 vCPUs (Intel Xeon), summing to 3.5 min.", "Our DFT code, r²SCAN single point with band energies, 4 runs (8 atoms, 320 k-points): from 8 s (bands at 133 k-points) to 11 s (bands at 130 k-points) on 16 vCPUs, summing to 37 s.", "Gaussian-process model of a hybrid's correction to the bands, 5 runs: 1 to 2 s each on 4 vCPUs (AMD EPYC), summing to 6 s.", "Our DFT code, HSE06 single point with band energies, 4 runs (8 atoms, 60 k-points, light settings): from 1.9 min to 2.8 min (both of those: bands at 18 k-points) on 16 vCPUs, summing to 9.1 min.", "BoltzTraP2, band interpolation and Boltzmann transport (8 atoms, 10 bands, 782 irreducible k-points): 30 s on 4 vCPUs (AMD EPYC).", "BoltzTraP2, band interpolation and search for valleys (8 atoms, 10 bands, 782 irreducible k-points): 25 s on 4 vCPUs (AMD EPYC).", "Together these used 2.9 vCPU-hours."]}}